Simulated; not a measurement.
{"title": "On amorphous Al₂O₃ with 7.2 F per nm², one Al atom takes 1 TMEDA", "sort": "ligand addition", "process": "A model of a step in thermal atomic layer etching. Materials and reagents are varied systematically, so this pair needn't be a known or workable etch.", "surface": "amorphous Al₂O₃ with 7.2 F per nm². The reacting atom is one of the top Al atoms, chosen for its bonds to F. It starts with 2 O and 2 F as neighbours, of which 1 F is terminal.", "notation": "Each energy is that of its equation's right side less the left, so it's negative where energy is released. What isn't in square brackets is a gas. TMEDA is tetramethylethylenediamine.", "series": [{"series": "On fluorides and fluorinated surfaces, a metal atom takes 1 TMEDA", "what_changes": "the surface", "here": "amorphous Al₂O₃ with 7.2 F per nm²"}, {"series": "On surfaces of Al₂O₃ that end in a halide, a metal atom takes 1 TMEDA", "what_changes": "the face or the site", "here": "amorphous Al₂O₃ with 7.2 F per nm²"}, {"series": "On amorphous Al₂O₃ with 7.2 F per nm², one Al atom takes 1 of a neutral base", "what_changes": "the ligand", "here": "TMEDA"}], "method": {"slab": "The slab was cut from a glass that the learned potential PET-MAD-S 1.6 quenched from the melt, and that r²SCAN+rVV10 relaxed to zero stress. Its lower part is held, and carries three split water molecules. That potential placed the water, and annealed the slab, and r²SCAN+rVV10 then chose among several forms. The top's F atoms took the places of the hydroxyls from four split water molecules. A search with that potential then led to a lower form of its top, which DFT confirmed and relaxed. For this record DFT relaxed all but the 52 held atoms of the slab's 103 (Al₃₆H₆O₅₃F₈), in a periodic cell of 10.36 by 10.70 Å at 90° (1.11 nm²) that is 30 Å high.", "dft": "Plane-wave PAW DFT in our DFT code, with a cutoff of 570 eV (around which the plane waves fade out), the Γ point alone, Gaussian smearing of 0.02 eV and a dipole correction. Each gas is one molecule in a box, at the same cutoff. Structures were converged on r²SCAN+rVV10's own forces, to 0.03 eV/Å unless a doubt says otherwise, by our optimiser, in which a learned potential only chooses the next point. Each energy is then a single point with a search for lower electronic states, magnetic ones included. The values in HSE06-D3(BJ), rev-vdW-DF2, RPBE and ωB97M-V are such single points on r²SCAN+rVV10's structures, and not those methods' own minima or saddles. RPBE has no dispersion term, so can put a state that dispersion binds, as it does a large adsorbed molecule, far too high.", "search": "Each changed surface was searched with the potential PET-MAD-S 1.6, learned from r²SCAN without spin, with D3(BJ) added, in 144 to 576 relaxations from random starts, short hot dynamics, ligands placed anew and hops of anions. Only forms in which every ligand is whole and bonded to the reacting atom, and no other metal atom has moved by over 1.6 Å, were counted. Those counts include a deeper search, from new starts and with more moves of anions, for the surface without its Al atom and 3 F. Molecules' shapes and spins were searched with the learned potential OrbMol-v2. DFT relaxed the lowest one or few of each, and its own lowest is given. A lower form may exist."}, "known_errors": ["This sort of step hasn't been checked against measurements on surfaces.", "A search with twice the effort and another seed led DFT to a form of one of the changed surfaces over 0.1 eV lower in 11 of 46 repeated cases (by up to 1.33 eV). Those repeats were made without any deeper search. On halides, slabs with 1.5 to 2.1 times the atoms changed 12 cases' energies by 0.076 eV on average (2.1% of their mean size), and by at most 0.22. VASP, on the same structures and where it found the same total moments, changed 26 cases' energies by 0.035 eV on average (1.3% of their mean size), and by at most 0.18. A finer k-mesh changed 24 cases' energies by 0.007 eV on average (0.2% of their mean size), and by at most 0.08.", "With two or more ligands on the atom, one search alone can miss a far lower form. ", "Molecules and crystals passed our check of the changes between like cases, against measured or tabulated enthalpies, which include the vibrations that these energies lack. r²SCAN+rVV10's mean errors, with their shares of the enthalpies' mean size, were 0.17 eV (5%) for 19 sublimations of halides, 0.10 eV (9%) for 13 gaseous dimers and adducts, 0.31 eV (33%) for 9 gas reactions that each exchange two to four F for Cl (half of it from InF₃ alone) and 0.33 eV (35%) for 4 reactions that form gaseous acetylacetonates. In the first two groups its values mostly lie above the enthalpies. On r²SCAN+rVV10's structures the four shares were 4, 8, 50 and 52% in HSE06-D3(BJ); 11, 10, 39 and 46% in rev-vdW-DF2; 43, 42, 41 and 53% in RPBE; 4, 5, 35 and 24% in ωB97M-V.", "Energies are electronic ones, extrapolated to no smearing, with no zero-point, thermal or entropy terms and no spin–orbit coupling. They hold for this slab and coverage, and the slab's size wasn't varied for this case.", "These are differences between minima. No barrier was calculated, nor any decomposition of the ligands, and each gas is the one written molecule, though some would condense or form larger ones."], "doubts": ["This is one patch of 1.1 nm² of one glass, whose sites differ from each other and from other patches'."], "values": [{"quantity": "energy to take up the last ligand", "definition": "[the starting surface] + TMEDA → [the surface with 1 TMEDA on its Al atom]", "eV": {"r²SCAN+rVV10": -2.18, "HSE06-D3(BJ)": -2.01, "rev-vdW-DF2": -1.94, "RPBE": -0.2, "ωB97M-V": -2.31}, "agreement": "The 4 methods with dispersion agree on the sign, and span 0.37 eV, or 17% of r²SCAN+rVV10's value. RPBE, without dispersion, has the same sign as r²SCAN+rVV10."}, {"quantity": "energy for the atom to leave with its ligands", "definition": "[the surface with 1 TMEDA on its Al atom] → [the surface without its Al atom and 3 F] + AlF₃(TMEDA)", "eV": {"r²SCAN+rVV10": 3.2, "HSE06-D3(BJ)": 3.11, "rev-vdW-DF2": 2.71, "RPBE": 0.63, "ωB97M-V": 3.22}, "agreement": "The 4 methods with dispersion agree on the sign, and span 0.51 eV, or 16% of r²SCAN+rVV10's value. RPBE, without dispersion, has the same sign as r²SCAN+rVV10."}, {"quantity": "energy for the atom to leave as its plain halide", "definition": "[the starting surface] → [the surface without its Al atom and 3 F] + AlF₃", "eV": {"r²SCAN+rVV10": 3.32, "HSE06-D3(BJ)": 3.21, "rev-vdW-DF2": 2.76, "RPBE": 1.75, "ωB97M-V": 3.16}, "agreement": "The 4 methods with dispersion agree on the sign, and span 0.56 eV, or 17% of r²SCAN+rVV10's value. RPBE, without dispersion, has the same sign as r²SCAN+rVV10."}, {"quantity": "energy of the whole removal from this site", "definition": "[the starting surface] + TMEDA → [the surface without its Al atom and 3 F] + AlF₃(TMEDA)", "eV": {"r²SCAN+rVV10": 1.02, "HSE06-D3(BJ)": 1.1, "rev-vdW-DF2": 0.77, "RPBE": 0.43, "ωB97M-V": 0.92}, "agreement": "The 4 methods with dispersion agree on the sign, and span 0.33 eV, or 32% of r²SCAN+rVV10's value. RPBE, without dispersion, has the same sign as r²SCAN+rVV10."}], "states": {"about": "All of these are r²SCAN+rVV10's, unless a key names another method. An atom's number is its place in the cell, and a bonded neighbour is any atom within about 1.3 times the sum of the covalent radii. A slab's gap and edges are those of the whole thin slab at its k-points, surface states and underside included, so they aren't the material's own. Where a molecule has no bound empty level, its LUMO is a state of its box. The dipole is the whole cell's, and is positive where its positive end is on top. Numbers differ from state to state. Positions are those of the reacting atom, its ligands and their bonded neighbours, or of the atoms around a vacancy, with the vacuum along +z.", "each": [{"state": "the starting surface", "formula": "Al₃₆H₆O₅₃F₈", "bonded_neighbours_Å": {"Al84": "F101 1.64, F100 1.75, O86 1.78, O87 1.80"}, "bonds_that_tie_it_to_the_surface_Å": {"Al84": [1.75, 1.78, 1.8]}, "bader_charges_e": {"Al84": 2.6}, "gap_eV": {"r²SCAN+rVV10": 4.63, "HSE06-D3(BJ)": 5.66}, "band_edges_from_the_vacuum_eV": {"r²SCAN+rVV10": {"highest_filled": -8.27, "lowest_empty": -3.63}, "HSE06-D3(BJ)": {"highest_filled": -9.13, "lowest_empty": -3.47}}, "dipole_e_Å": -1.2, "positions_Å": "Al84 7.92 0.13 15.73; O86 7.71 1.89 15.75; O87 6.61 -0.63 14.77; F100 9.49 0.29 14.96; F101 8.12 -0.68 17.14"}, {"state": "the surface with 1 TMEDA on its Al atom", "formula": "Al₃₆C₆H₂₂N₂O₅₃F₈", "other_starts_relaxed_by_dft_lie_higher_by_eV": [0.1, 0.23, 0.36], "bonded_neighbours_Å": {"Al84": "F101 1.69, F100 1.84, O86 1.82, O87 1.84, N109 2.16"}, "bonds_that_tie_it_to_the_surface_Å": {"Al84": [1.82, 1.84, 1.84]}, "ligands'_bonds_to_metal_atoms_Å": ["TMEDA: N104–Al89 2.13, N109–Al84 2.16"], "rise_from_its_starting_place_Å": 0.04, "bader_charges_e": {"Al84": 2.59, "N104": -1.13, "N109": -1.13, "sum over the ligands": 0.07}, "gap_eV": {"r²SCAN+rVV10": 4.63, "HSE06-D3(BJ)": 5.67}, "band_edges_from_the_vacuum_eV": {"r²SCAN+rVV10": {"highest_filled": -6.06, "lowest_empty": -1.44}, "HSE06-D3(BJ)": {"highest_filled": -6.89, "lowest_empty": -1.21}}, "dipole_e_Å": 0.17, "positions_Å": "Al84 7.95 0.06 15.77; O86 7.74 1.86 15.87; O87 6.62 -0.69 14.75; Al89 7.72 -4.87 15.43; F100 9.12 0.36 14.39; F101 9.25 -0.62 16.62; N104 7.26 -4.35 17.45; C105 5.87 -4.71 17.82; C106 8.17 -5.18 18.28; C107 7.54 -2.90 17.81; C108 6.40 -1.94 17.53; N109 6.79 -0.49 17.51; C110 5.53 0.28 17.53; C111 7.55 -0.13 18.73; H112 5.72 -5.77 17.65; H113 5.69 -4.48 18.88; H114 5.16 -4.16 17.21; H115 8.00 -6.23 18.07; H116 7.99 -4.99 19.34; H117 9.21 -4.94 18.04; H118 8.45 -2.60 17.29; H119 7.77 -2.89 18.88; H120 5.62 -2.05 18.31; H121 5.92 -2.14 16.58; H122 5.75 1.34 17.40; H123 4.87 -0.06 16.73; H124 5.01 0.14 18.49; H125 6.95 -0.35 19.62; H126 8.50 -0.65 18.76; H127 7.76 0.94 18.71"}, {"state": "TMEDA", "formula": "C₆H₁₆N₂", "bader_charges_e": {"N6": -1.03}}, {"state": "the surface without its Al atom and 3 F", "formula": "Al₃₅H₆O₅₃F₅", "other_starts_relaxed_by_dft_lie_higher_by_eV": [0.28, 0.71], "bonded_neighbours_Å": {"O84": "Al82 1.69, Al75 1.70", "Al82": "O74 1.68, O84 1.69, O53 1.78, O85 1.92", "Al72": "O74 1.68, O78 1.76, O70 1.80, O59 1.88", "O85": "Al60 1.76, Al51 1.79, Al82 1.92", "Al63": "O77 1.72, O52 1.79, O66 1.80, O48 1.81", "Al60": "O67 1.76, O85 1.76, O47 1.77, O48 1.79", "Al62": "O80 1.75, O67 1.79, O53 1.79, O69 1.83", "Al51": "O85 1.79, O38 1.80, O64 1.82, O59 1.85"}, "gap_eV": {"r²SCAN+rVV10": 4.07, "HSE06-D3(BJ)": 5.1}, "dipole_e_Å": -1.22, "positions_Å": "Al51 5.98 -0.50 11.75; Al60 8.16 1.92 12.06; Al62 6.11 3.45 13.72; Al63 11.06 1.40 13.57; Al72 7.09 -2.19 13.90; Al82 6.81 0.66 14.44; O84 8.17 1.27 15.23; O85 7.17 0.56 12.56"}, {"state": "AlF₃(TMEDA)", "formula": "AlC₆H₁₆N₂F₃", "bonded_neighbours_Å": {"Al1": "F4 1.68, F3 1.68, F2 1.70, N10 2.12, N5 2.21"}, "bader_charges_e": {"Al1": 2.59, "F2": -0.89, "F3": -0.89, "F4": -0.89, "N5": -1.13, "N10": -1.16}, "homo_lumo_gap_eV": {"r²SCAN+rVV10": 6.39, "HSE06-D3(BJ)": 6.82}, "positions_Å": "Al1 7.88 9.13 7.67; F2 7.54 10.26 6.46; F3 9.20 8.25 7.08; F4 6.36 8.44 7.88; N5 8.30 8.18 9.62; C6 7.18 8.33 10.56; C7 8.55 6.74 9.42; C8 9.51 8.85 10.11; C9 9.30 10.34 10.05; N10 8.84 10.71 8.69; C11 10.01 11.03 7.83; C12 7.97 11.91 8.75; H13 7.45 7.96 11.56; H14 6.87 9.38 10.64; H15 6.33 7.78 10.17; H16 9.39 6.62 8.74; H17 7.66 6.30 8.97; H18 8.76 6.25 10.37; H19 10.33 8.55 9.46; H20 9.76 8.54 11.14; H21 10.22 10.89 10.30; H22 8.54 10.65 10.77; H23 9.66 11.21 6.82; H24 10.53 11.91 8.23; H25 10.68 10.17 7.81; H26 8.50 12.74 9.22; H27 7.67 12.17 7.74; H28 7.07 11.68 9.33"}, {"state": "AlF₃", "formula": "AlF₃", "bonded_neighbours_Å": {"Al1": "F4 1.63, F3 1.63, F2 1.63"}, "bader_charges_e": {"Al1": 2.6, "F4": -0.87}}]}, "run_times": ["r²SCAN+rVV10 relaxation in our DFT code, with the learned potential PET-MAD choosing the steps, 11 runs (99 to 127 atoms): 34 to 123 s each on 16 vCPUs (AMD EPYC, Intel Xeon, Intel Xeon 6975P-C).", "r²SCAN+rVV10 single point in our DFT code, with a search for lower electronic states, 11 runs (99 to 127 atoms): 38 to 107 s each on 16 vCPUs (AMD EPYC, Intel Xeon).", "search for low forms with the learned potential PET-MAD and D3(BJ), 5 runs (99 to 127 atoms): 2,139 to 3,803 s each on 16 vCPUs (AMD EPYC).", "search for low forms with the learned potential PET-MAD and D3(BJ) (103 atoms): 2,153 s on 32 vCPUs (Intel Xeon).", "rev-vdW-DF2 single point in our DFT code, with a search for lower electronic states, 4 runs (99 to 127 atoms): 43 to 75 s each on 16 vCPUs (AMD EPYC, Intel Xeon).", "RPBE single point in our DFT code, with a search for lower electronic states, 4 runs (99 to 127 atoms): 21 to 43 s each on 16 vCPUs (AMD EPYC).", "HSE06-D3(BJ) single point in our DFT code, with a search for lower electronic states, 2 runs (99 to 103 atoms): 13 to 14 s each on one H200.", "ωB97M-V single point in our DFT code, with a search for lower electronic states, 2 runs (99 to 103 atoms): 22 to 26 s each on one H200.", "HSE06-D3(BJ) single point in our DFT code, with a search for lower electronic states, 2 runs (99 to 127 atoms): 328 to 348 s each on 16 vCPUs (Intel Xeon).", "ωB97M-V single point in our DFT code, with a search for lower electronic states, 2 runs (99 to 127 atoms): 368 to 531 s each on 16 vCPUs (AMD EPYC, Intel Xeon).", "search for a molecule's low forms with the learned potential OrbMol-v2, 3 runs (4 to 28 atoms): 21 to 60 s each on 8 vCPUs (AMD EPYC, Intel Xeon).", "r²SCAN+rVV10 relaxation of a molecule in our DFT code, with the learned potential OrbMol-v2 choosing the steps, 3 runs (4 to 28 atoms): 13 to 97 s each on 16 vCPUs (AMD EPYC, Intel Xeon).", "r²SCAN+rVV10 single point of a molecule in our DFT code, with a search for lower electronic states, 2 runs (4 to 24 atoms): 29 to 62 s each on 8 vCPUs (AMD EPYC).", "rev-vdW-DF2 single point of a molecule in our DFT code, with a search for lower electronic states, 2 runs (4 to 24 atoms): 18 to 32 s each on 8 vCPUs (AMD EPYC).", "RPBE single point of a molecule in our DFT code, with a search for lower electronic states, 2 runs (4 to 24 atoms): 10 to 18 s each on 8 vCPUs (AMD EPYC).", "HSE06-D3(BJ) single point of a molecule in our DFT code, with a search for lower electronic states, 2 runs (24 to 28 atoms): 10 to 14 s each on one H200.", "ωB97M-V single point of a molecule in our DFT code, with a search for lower electronic states, 2 runs (24 to 28 atoms): 17 to 26 s each on one H200.", "r²SCAN+rVV10 single point of a molecule in our DFT code, with a search for lower electronic states (28 atoms): 90 s on 16 vCPUs (Intel Xeon).", "rev-vdW-DF2 single point of a molecule in our DFT code, with a search for lower electronic states (28 atoms): 30 s on 16 vCPUs (AMD EPYC).", "RPBE single point of a molecule in our DFT code, with a search for lower electronic states (28 atoms): 31 s on 16 vCPUs (AMD EPYC).", "HSE06-D3(BJ) single point of a molecule in our DFT code, with a search for lower electronic states (4 atoms): 20 s on 8 vCPUs (AMD EPYC).", "ωB97M-V single point of a molecule in our DFT code, with a search for lower electronic states (4 atoms): 63 s on 8 vCPUs (AMD EPYC)."]}